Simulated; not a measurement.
{"formula": "Gd2ZrO5", "space_group": "Cmcm", "property": "refractive index and optical absorption", "method": {"name": "r²SCAN by independent particles, moved to HSE06's gap, without excitons, local fields, phonons or spin–orbit coupling", "program": "dft", "known_error": "We have no test on magnets, and in our tests on 54 other crystals with direct gaps over 1.2 eV, it missed the refractive index measured below the gap by 3% on average."}, "notes": ["In a magnet one shift for all transitions is crude, and those within an ion's own shell, which colour many such crystals, are missing. r²SCAN misplaces the f levels of Gd, so the transitions from or to them are unreliable.", "The remaining notes are on the crystal's structure and ground state.", "The gap in r²SCAN is typically 20 to 30% too narrow, by our tests.", "r²SCAN can choose the wrong magnetic order, or give one to a crystal that really has none."], "caution": "The crystal's structure or ground state is in some doubt; see the notes after the results.", "values": {"refractive_index_at_long_wavelengths": 1.91, "electronic_permittivity": 3.64, "refractive_index_at_589_nm": 1.94, "refractive_index_at_589_nm_by_polarisation": {"along a": 1.92, "along b": 1.96, "along c": 1.94}, "birefringence_at_long_wavelengths": 0.041, "birefringence_at_589_nm": 0.044, "abbe_number": 41, "onset_of_direct_absorption_at_1_per_μm_eV": 5.86, "onset_above_band_gap_eV": 0.37, "onset_of_direct_absorption_at_10_per_μm_eV": 6.35, "direct_absorption_at_589_nm_per_μm": 0, "efficiency_of_an_ideal_solar_cell_0.5_μm_thick_by_direct_absorption_percent": 0.0}, "structure": {"cell": {"a": 4.134, "b": 11.406, "c": 10.973}, "sites": [["Gd", "8f", 0, 0.1397, 0.0674], ["Zr", "4c", 0, 0.8252, 0.25], ["O", "4c", 0, 0.2672, 0.25], ["O", "8f", 0, 0.049, 0.6193], ["O", "8f", 0, 0.2884, 0.5884]], "relaxed_in": "r²SCAN", "starting_structure": "a calculated one, made by putting other elements into a structure from the Materials Project or the Crystallography Open Database and relaxing it with the learned potential PET-OMat"}, "ground_state": {"method": "r²SCAN", "program": "dft", "energy_above_hull_meV_per_atom": 54, "magnetic_order": "antiferromagnetic"}, "notes_on_the_results": {"notes": ["Every transition is moved up by 1.12 eV, which makes the least direct gap 5.59 eV, as in HSE06. The band gap in HSE06 is 5.48 eV, and without phonons nothing is absorbed between the two.", "The transition across r²SCAN's least direct gap, at Γ, is forbidden or nearly so: its Kane energy 2|p|²/m is under 0.01 eV. The first transition at that point whose mean Kane energy is 1 eV or more lies 0.93 eV higher.", "Some polarisation reaches 1 per μm at 5.71 eV, and at 6.21 eV all of them do, a spread of 0.50 eV. By axis, it is first reached at 6.21 eV along a, 6.04 eV along b and 5.71 eV along c.", "Up to 13 eV, the mean ε₂, smoothed, has peaks of 4.7 at 8.2 eV, 4.9 at 10.2 eV and 4.7 at 11.8 eV.", "The onsets share the error of HSE06's gap. In our tests on crystals other than halides to which it gave 4 to 6 eV, HSE06 missed 14 measured band gaps by 0.4 eV on average, nearly always too narrow, and 28 edges of absorption by as much, either way.", "The remaining notes are on the crystal's structure and ground state.", "Learned potentials relaxed some other structures of this formula and put them higher, and DFT didn't calculate them, so one may still be lower."]}, "run_times": {"this_property": ["HSE06 single point with band energies (16 atoms, 24 k-points, bands at 1 k-point, spin-polarised): 85 s on 16 vCPUs (AMD EPYC).", "r²SCAN single point with independent-particle optics, 2 runs (16 atoms, 180 k-points, spin-polarised): 70 s (1 k-point for the optics, 88 empty bands) and 6.1 min (112 empty bands) on 16 vCPUs (AMD EPYC).", "Together these used 2.3 vCPU-hours."]}}